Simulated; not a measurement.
{"formula": "TeO2", "space_group": "P-1", "property": "Seebeck coefficient against doping and temperature", "of": {"carriers": "electrons"}, "method": {"name": "Boltzmann equation at a constant relaxation time, on r²SCAN's bands with spin–orbit coupling", "program": "The DFT code and BoltzTraP2 26.3.1", "known_error": "In our only tests with gaps over 1 eV in r²SCAN, on three oxides and TiCoSb, whose gaps reach 2.2 eV, it fell short of all 14 measured coefficients, typically by a third."}, "notes": ["BoltzTraP2 interpolated the bands from 414 k-points that symmetry leaves distinct, and misses further points near the edges by about 1 meV.", "Each mass is that of one parabolic band with as many electrons and the same conductivity or Seebeck coefficient.", "The values without an axis are for grains of all orientations side by side. In so low a symmetry the axes are the conductivity's principal ones, which are found anew at each doping and temperature.", "While one sign of carrier conducts, the coefficient depends on how the relaxation time changes with energy, and not on its length. The second set of values has scattering in proportion to the density of states, which in doped crystals missed measurements by more, nearly always falling short, and sometimes had the wrong sign.", "The highest power factor is sought among the dopings of 10¹⁷ to 10²¹ per cm³ that give the coefficient the carriers' own sign, and leave the Fermi level within 0.5 eV of the gap.", "Doping only moves the Fermi level in the static crystal's bands, which is crude at 10²¹ per cm³. Phonon drag and polarons are left out, and whether the crystal can be so doped or so heated isn't calculated.", "The remaining notes are on the crystal's structure and ground state.", "The gap in r²SCAN is typically 20 to 30% too narrow, by our tests."], "caution": "The crystal's structure or ground state is in some doubt; see the notes after the results.", "values": {"net_doping_per_cm3": [1e+18, 1e+19, 1e+20, 1e+21], "seebeck_coefficient_microvolt_per_K": {"300 K": [-613, -416, -234, -87], "600 K": [-714, -515, -319, -133], "900 K": [-751, -553, -355, -159]}, "seebeck_coefficient_with_scattering_by_density_of_states_microvolt_per_K": {"300 K": [-501, -305, -129, -54], "600 K": [-636, -439, -248, -106], "900 K": [-705, -506, -312, -137]}, "seebeck_coefficient_by_axis_microvolt_per_K": {"best conducting": {"300 K": [-616, -420, -239, -92], "600 K": [-717, -519, -323, -135], "900 K": [-751, -553, -354, -156]}, "second": {"300 K": [-611, -415, -231, -76], "600 K": [-707, -509, -313, -128], "900 K": [-749, -551, -353, -160]}, "third": {"300 K": [-600, -404, -223, -83], "600 K": [-709, -511, -316, -137], "900 K": [-756, -558, -360, -169]}}, "conductivity_over_relaxation_time_1e18_per_ohm_m_s": {"300 K": [0.027, 0.27, 2.6, 19], "600 K": [0.02, 0.2, 1.9, 16], "900 K": [0.016, 0.16, 1.6, 14]}, "conductivity_over_relaxation_time_by_axis_1e18_per_ohm_m_s": {"best conducting": {"300 K": [0.047, 0.47, 4.4, 35], "600 K": [0.035, 0.35, 3.5, 30], "900 K": [0.029, 0.29, 2.9, 25]}, "second": {"300 K": [0.023, 0.23, 2.1, 15], "600 K": [0.016, 0.16, 1.5, 12], "900 K": [0.013, 0.13, 1.2, 11]}, "third": {"300 K": [0.012, 0.12, 1.1, 7.1], "600 K": [0.0078, 0.078, 0.76, 6.2], "900 K": [0.0064, 0.064, 0.63, 5.6]}}, "fermi_level_above_the_conduction_band_bottom_eV": {"300 K": [-0.11, -0.05, 0.02, 0.11], "600 K": [-0.3, -0.18, -0.06, 0.09], "900 K": [-0.51, -0.33, -0.15, 0.06]}, "conductivity_mass_in_electron_masses": {"300 K": [1.0, 1.0, 1.1, 1.5], "600 K": [1.4, 1.4, 1.5, 1.7], "900 K": [1.8, 1.8, 1.8, 2.0]}, "seebeck_mass_in_electron_masses": {"300 K": [2.5, 2.5, 2.8, 3.1], "600 K": [2.7, 2.8, 2.8, 2.6], "900 K": [2.5, 2.5, 2.4, 2.2]}, "highest_power_factor_over_relaxation_time_1e10_W_per_m_K2_s": {"300 K": 18, "600 K": 31, "900 K": 36}, "doping_at_that_power_factor_per_cm3": {"300 K": 4e+20, "600 K": 6e+20, "900 K": 7e+20}, "seebeck_coefficient_at_that_power_factor_microvolt_per_K": {"300 K": -143, "600 K": -176, "900 K": -188}, "gap_of_these_bands_eV": 3.06}, "structure": {"cell": {"a": 5.794, "b": 7.071, "c": 7.866, "alpha": 73.79, "beta": 93.96, "gamma": 69.18}, "sites": [["Te", "2i", 0.0424, 0.4615, 0.2504], ["Te", "2i", 0.2472, 0.8218, 0.9763], ["Te", "2i", 0.3876, 0.8699, 0.4121], ["O", "2i", -0.0259, 0.8538, 0.1124], ["O", "2i", 0.0949, 0.1718, 0.2648], ["O", "2i", 0.2548, 0.497, 0.0793], ["O", "2i", 0.282, 0.4056, 0.4534], ["O", "2i", 0.3924, 0.9833, 0.6323], ["O", "2i", 0.4647, 0.8177, 0.1709]], "relaxed_in": "r²SCAN", "starting_structure": "a calculated one from the Open Quantum Materials Database"}, "ground_state": {"method": "r²SCAN", "program": "dft", "energy_above_hull_meV_per_atom": 27, "magnetic_order": "none"}, "notes_on_the_results": {"notes": ["The bands have a gap of 3.06 eV, against a gap of 3.11 eV without spin–orbit coupling.", "Within 0.3 eV of their bottom, the conduction bands have minima at a point near k = (0.11, −0.32, 0.04) (2 valleys), at a point near k = (0.06, 0.08, 0.23) (2 valleys, 0.05 eV higher), at the zone-boundary point k = (0.5, 0.5, 0.5) (one valley, 0.06 eV higher) and at Γ (one valley, 0.29 eV higher). Here k is in the reciprocal axes of the conventional cell. Valleys with a barrier of under 15 meV between them count as one.", "The remaining notes are on the crystal's structure and ground state.", "The crystal's relaxation moved far from the starting structure.", "The crystal lies 27 meV per atom above another structure of this formula, a measured one (COD 1520934) in space group P2_12_12_1, whose strongest bonds, judged by their lengths, form a three-dimensional network.", "Another structure of this formula, a measured one (COD 1530871) in space group P4_32_12, whose strongest bonds, judged by their lengths, form a three-dimensional network, lies 26 meV per atom below the crystal."]}, "run_times": {"this_property": ["r²SCAN+SOC single point with band energies, 4 runs (18 atoms, 36 k-points): from 61 s (bands at 71 k-points) to 2.1 min (bands at 152 k-points) on 16 vCPUs (Intel Xeon), summing to 6.5 min.", "BoltzTraP2, band interpolation and Boltzmann transport (18 atoms, 10 bands, 414 irreducible k-points): 9 s on 4 vCPUs (AMD EPYC).", "BoltzTraP2, band interpolation and search for valleys (18 atoms, 10 bands, 414 irreducible k-points): 5 s on 4 vCPUs (AMD EPYC).", "Together these used 1.7 vCPU-hours."]}}